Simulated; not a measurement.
{"formula": "Sc3SbTe2", "space_group": "Immm", "property": "shifts of the vibrations at Γ with pressure", "method": {"name": "harmonic modes at Γ, from force constants by displacements in r²SCAN+rVV10, in cells with 2% less and more volume, with the shape and atoms relaxed", "program": "The DFT code, with our own scripts for the modes and their slopes", "known_error": "In our only test on a metal, Sb, the slope was nearly twice the measured one, while in 14 insulators without moments, half of 62 measured slopes, all under 10 cm⁻¹ per GPa, were met within 0.4."}, "notes": ["A Grüneisen parameter is −d ln ν/d ln V, and a slope is that times the frequency over the bulk modulus, both at zero pressure and 0 K.", "In our tests, two codes' Grüneisen parameters differed by up to 0.15 for lines above 170 cm⁻¹, and mostly by up to 0.4 for those from 90 to 150, and none under 90 was compared. For a line near 90 cm⁻¹ that pressure softens fast, they were −5.9 and −4.4.", "In our tests on 20 non-magnetic metals in r²SCAN, 1.5 times the k-points along each axis changed the highest line's Grüneisen parameter by 3% or less in 18, and by 10 and 14% in the other two.", "The k-points can move a metal's low modes far: in our tests a denser mesh raised one by half in one metal, and made a large imaginary one real in another.", "The values leave out spin–orbit coupling."], "caution": "Some of these results are doubtful; see the notes after them.", "structure": {"cell": {"a": 4.147, "b": 5.846, "c": 12.47}, "sites": [["Sc", "2a", 0, 0, 0], ["Sc", "4i", 0, 0, 0.3416], ["Sb", "2d", 0.5, 0, 0.5], ["Te", "4j", 0.5, 0, 0.1692]], "relaxed_in": "r²SCAN+rVV10", "starting_structure": "a calculated one from the Alexandria database"}, "values": {"highest_mode_slope_cm-1_per_GPa": 5.0, "highest_mode_gruneisen_parameter": 1.52, "least_gruneisen_parameter_of_modes_from_50_cm-1": -1.0, "modes": [{"frequency_cm-1": 59, "symmetry": "B3g", "allowed_in": "Raman", "gruneisen_parameter": -1.0, "slope_cm-1_per_GPa": -0.8, "kinetic_energy_and_motion": "Te 68%, Sc 32%"}, {"frequency_cm-1": 61, "symmetry": "B2u", "allowed_in": "infrared", "gruneisen_parameter": -0.6, "slope_cm-1_per_GPa": -0.6, "kinetic_energy_and_motion": "Sb 45%, Sc 33%, Te 22%"}, {"frequency_cm-1": 101, "symmetry": "B3u", "allowed_in": "infrared", "gruneisen_parameter": 2.0, "slope_cm-1_per_GPa": 3.0, "kinetic_energy_and_motion": "Sb 43%, Sc 30%, Te 27%"}, {"frequency_cm-1": 102, "symmetry": "B2g", "allowed_in": "Raman", "gruneisen_parameter": 1.5, "slope_cm-1_per_GPa": 2.2, "kinetic_energy_and_motion": "Te 87%"}, {"frequency_cm-1": 103, "symmetry": "B1u", "allowed_in": "infrared", "gruneisen_parameter": 1.6, "slope_cm-1_per_GPa": 2.3, "kinetic_energy_and_motion": "Sc 45%, Sb 35%, Te 21%"}, {"frequency_cm-1": 111, "symmetry": "Ag", "allowed_in": "Raman", "gruneisen_parameter": 1.0, "slope_cm-1_per_GPa": 1.6, "kinetic_energy_and_motion": "Te 82%, Sc 18%"}, {"frequency_cm-1": 171, "symmetry": "B1u", "allowed_in": "infrared", "gruneisen_parameter": 2.13, "slope_cm-1_per_GPa": 5.3, "kinetic_energy_and_motion": "Sc 59%, Te 23%, Sb 17%; stretches Sc–Te"}, {"frequency_cm-1": 174, "symmetry": "B2g", "allowed_in": "Raman", "gruneisen_parameter": 2.33, "slope_cm-1_per_GPa": 5.9, "kinetic_energy_and_motion": "Sc 87%; stretches Sc–Te and Sc–Sb"}, {"frequency_cm-1": 175, "symmetry": "B3u", "allowed_in": "infrared", "gruneisen_parameter": 2.52, "slope_cm-1_per_GPa": 6.4, "kinetic_energy_and_motion": "Sc 76%, Te 19%; stretches Sc–Te"}, {"frequency_cm-1": 178, "symmetry": "Ag", "allowed_in": "Raman", "gruneisen_parameter": 2.18, "slope_cm-1_per_GPa": 5.6, "kinetic_energy_and_motion": "Sc 82%, Te 18%; stretches Sc–Te"}, {"frequency_cm-1": 205, "symmetry": "B2u", "allowed_in": "infrared", "gruneisen_parameter": 2.3, "slope_cm-1_per_GPa": 6.8, "kinetic_energy_and_motion": "Sc 70%, Te 26%; stretches Sc–Te"}, {"frequency_cm-1": 205, "symmetry": "B3g", "allowed_in": "Raman", "gruneisen_parameter": 2.29, "slope_cm-1_per_GPa": 6.8, "kinetic_energy_and_motion": "Sc 68%, Te 32%; stretches Sc–Te"}, {"frequency_cm-1": 218, "symmetry": "B1u", "allowed_in": "infrared", "gruneisen_parameter": 1.78, "slope_cm-1_per_GPa": 5.6, "kinetic_energy_and_motion": "Sc 70%, Sb 24%; stretches Sc–Sb and Sc–Te"}, {"frequency_cm-1": 223, "symmetry": "B2u", "allowed_in": "infrared", "gruneisen_parameter": 1.72, "slope_cm-1_per_GPa": 5.6, "kinetic_energy_and_motion": "Sc 71%, Sb 27%; stretches Sc–Sb"}, {"frequency_cm-1": 226, "symmetry": "B3u", "allowed_in": "infrared", "gruneisen_parameter": 1.52, "slope_cm-1_per_GPa": 5.0, "kinetic_energy_and_motion": "Sc 69%, Sb 28%; stretches Sc–Sb"}], "bulk_modulus_GPa": 69, "percent_change_of_axes_for_1_percent_of_volume": {"a": 0.34, "b": 0.3, "c": 0.36}}, "ground_state": {"method": "r²SCAN+rVV10", "program": "dft", "energy_above_hull_meV_per_atom": 42, "magnetic_order": "none"}, "notes_on_the_results": {"notes": ["If it's really a metal, free electrons largely hide the infrared lines.", "A separate calculation of its harmonic spectrum, by frozen waves, found no imaginary mode at its own wavevectors."]}, "run_times": {"this_property": ["r²SCAN+rVV10 relaxation in a fixed cell, 8 runs (6 atoms, 576 k-points): from 8 s (1 step) to 20 s (4 steps) on 16 vCPUs, summing to 94 s.", "r²SCAN+rVV10 finite-difference Γ-point phonons with their ground state, 3 runs (6 atoms, 576 k-points): 2.7 to 4.2 min each on 16 vCPUs, summing to 11 min.", "Together these used 3.3 vCPU-hours."]}}